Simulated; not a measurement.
{"formula": "BaBiNbO6", "space_group": "P-31c", "property": "vacancy", "of": {"defect": "Ba vacancy", "charge": 0}, "method": {"name": "r²SCAN supercell, relaxed in a fixed cell", "program": "dft", "known_error": "In 25 pure metals the vacancy's energy was 0.3 eV from the measured one on average and up to 1.1 eV off, and five vacancies other than O's in compounds with a gap were 0.2 to 1.1 eV too low; no alloy or metallic compound was checked, and of magnetic compounds only two oxides, whose O vacancies were 0.3 and 0.9 eV too high."}, "notes": ["Only the neutral defect was calculated, though in a crystal with a gap a charged one may cost less.", "The values leave out spin–orbit coupling.", "The remaining notes are on the crystal's structure and ground state.", "The gap in r²SCAN is typically 20 to 30% too narrow, by our tests."], "values": {"formation_energy_with_its_atom_put_in_its_element_eV": null, "element_as": null, "change_of_net_moment_muB": null}, "structure": {"cell": {"a": 5.521, "c": 11.337}, "sites": [["Ba", "2b", 0, 0, 0], ["Bi", "2c", "1/3", "2/3", 0.25], ["Nb", "2d", "2/3", "1/3", 0.25], ["O", "12i", 0.0138, 0.3982, 0.6489]], "relaxed_in": "r²SCAN", "starting_structure": "a calculated one from the Alexandria database"}, "ground_state": {"method": "r²SCAN", "program": "dft", "energy_above_hull_meV_per_atom": 62, "magnetic_order": "none"}, "notes_on_the_results": {"notes": ["Its energy isn't settled. One Ba lies 7.9 Å away, about as far as the supercell reaches, yet its bond to one O, which is 5.2 Å from the defect, goes from 2.81 to 3.22 Å. So the distortion may be that of the defect and its copies together, and a lone one's may differ. In a supercell of 72 atoms that repeats every 11.0 Å, the calculation gave 11.67 eV for the vacancy, against bcc Ba (space group Im-3m). The vacancy is set against the supercell relaxed without it, which lies 0.12 eV under the undistorted crystal. A lone vacancy's energy in this crystal may be very different, so nothing here counts as a value. A learned potential (PET-OMat) gave DFT its first guess. A further starting structure for DFT had a new bond between two of the vacancy's anions. That gave no clearly lower form."]}, "run_times": {"this_property": ["The learned potential PET-OMat, relaxations of a supercell with a vacancy (71 atoms, 1 defect position): 2.4 min on 16 vCPUs (AMD EPYC).", "r²SCAN relaxation in a fixed cell, 5 runs (2×2×2 k-mesh): from 18 s (71 atoms, 7 steps) to 2.7 min (71 atoms, 21 steps) on 16 vCPUs, summing to 5.9 min.", "r²SCAN single point, 11 runs: from 11 s (71 atoms, 2×2×2 k-mesh) to 93 s (71 atoms, 2×2×2 k-mesh, spin-polarised) on 16 vCPUs, summing to 7.4 min.", "r²SCAN single point, 2 runs (18 atoms): 8 s (32 k-points) and 13 s (108 k-points) on 4 vCPUs (AMD EPYC).", "Together these used 4.2 vCPU-hours.", "Its runs, timed or not, include those on the perfect crystal, but not any shared ones behind its element's energy."]}}